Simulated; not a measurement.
{"fragment": "SiHI2", "formula": "SiHI2", "face": "NiSi(111)", "about": "Part of a network of reactions for the thermal atomic layer deposition of NiSi on itself. The slab was cut from the crystal at rev-vdW-DF2's lattice (a = 5.156, b = 3.364, c = 5.600 Å), and is 8.2 Å thick, with its lowest 57% of atoms held and Ni and Si outermost. In rev-vdW-DF2 it had the lowest surface energy, by only 1 to 3%, of 39 endings of 9 low-index faces that aren't polar, each in its smallest cell, at chemical potentials midway between those of the film's equilibria with its two neighbouring solids. In rev-vdW-DF2's tests of this slab with Cl, CO and an adatom, a finer k-mesh than the energies' moved an energy of adsorption by up to 0.01 eV (0.8%), a wider cell (where the site was the same) by 0.009 eV (0.7%), and more held layers by 0.03 eV (2.3%), where the percentages are of those energies' mean size.", "method": "Plane-wave PAW DFT. rev-vdW-DF2 made the structures and vibrations, from starts that learned potentials proposed, and r²SCAN+rVV10, optB88-vdW and RPBE are single points on those structures. optB88-vdW is close kin to rev-vdW-DF2, so their agreement shows little, and RPBE has no dispersion, so it binds large fragments too weakly. A star marks what is adsorbed. Each fragment is alone in its cell on a clean face, where a film that grows is crowded and rough. Energies are electronic, with no zero-point energy unless they say so. The slab is Ni42Si48, with its lowest 51 atoms held, in a cell of 1.16 nm² by 25 Å, with a dipole correction. Its k-mesh is 2×2 shifted for structures and 3×3 shifted for energies, which are extrapolated from a Gaussian smearing of 0.2 eV. Each energy had a search for lower electronic states. rev-vdW-DF2's also tested for a magnet, and the other methods have spin only where it found one. Free molecules and solids were relaxed in rev-vdW-DF2 too, in cells and meshes of their own, and each method has one cutoff for them and the slab. Atoms count as bonded within 1.22 times the sum of their covalent radii plus 0.1 Å, and hollows of different stacking aren't told apart. Wavenumbers are with the slab held still, so by the reduced mass the stretch of a bond to one of its atoms is too low, by up to about half where that atom is much the lighter.", "search": "The learned potential PET-MAD relaxed 112 starts, which were made by docking it at random sites. It then tried 64 changes to the lowest. Another learned potential relaxed 144 more starts. DFT relaxed 5 of the proposed structures.", "known_errors": ["Against 9 binding energies of H, O and small molecules on Ru, Rh and Ir, derived from measurements, the mean absolute error was 0.33 eV (29% of the mean size) in rev-vdW-DF2, 0.49 (43%) in r²SCAN+rVV10, 0.33 (29%) in optB88-vdW and 0.29 (25%) in RPBE. In rev-vdW-DF2, all of them were too strong. RPBE's error is mostly that of NH₃ and two alkanes, which it binds too weakly or not at all. In rev-vdW-DF2, 7 differences between them of over 0.2 eV (0.61 on average) were 25% off, and 100% had the right sign. So rev-vdW-DF2 missed our pass mark (0.2 eV and 25%, with differences under 50% off and 85% right in sign). Trends between faces are barely tested. No measured case had a halogen, a precursor or a large ligand, or was on Mo or a compound.", "A random 75 early fragments were searched again, about three times as hard and from another seed. In rev-vdW-DF2 that found a state over 0.1 eV lower (3% of a mean formation energy) in 6 of them, by at most 0.8 eV. The larger ones among them had had about 50 to 65 starts on PET-MAD, where later ones have 112."], "first_starts_that_became_something_else_on_PET-MAD": {"SiHI* + I*": 26, "SiH* + 2 I*": 17, "SiI* + H* + I*": 4}, "formation_energy_eV": {"reaction": "2 HI(g) + SiH4(g) → SiHI2* + 2.5 H2(g)", "rev-vdW-DF2": -2.79, "r²SCAN+rVV10": -2.93, "optB88-vdW": -2.8, "RPBE": -1.67, "range": "1.26 eV, 49% of their mean size (0.14 eV without RPBE)", "signs": "agree"}, "in_rev-vdW-DF2": {"bonded": "Si to 1 Ni; I to 1 Si", "bonds_to_the_slab_Å": {"Si2–Ni(s)": [2.2], "I4–Si(s)": [2.72]}, "own_bonds_Å": {"I1–Si2": 2.51, "Si2–H3": 1.5, "Si2–I4": 2.7}, "bader_charge_e": -0.05, "bader_charges_e": {"I1": -0.47, "Si2": 1.4, "H3": -0.62, "I4": -0.36}, "work_function_eV": {"clean": 4.92, "with_it": 4.77}, "d_band_centre_of_the_bonded_atoms_when_clean_eV": -2.02, "largest_move_of_a_slab_atom_Å": 0.1, "wavenumbers_cm-1": "16 23 39 55 71 93 211 258 343 602 681 2099", "poses_and_their_eV_above_it_on_the_structures_mesh": [["Si to 1 Ni; I to 1 Si", 0.0], ["Si to 1 Si", 0.09], ["Si to 1 Ni and 1 Si; H to 1 Ni", 0.28], ["Si to 1 Ni and 1 Si; H to 1 Ni; I to 1 Si", 0.42]], "structure_Å": "I1 0.00 0.00 2.98; Si2 -2.27 -0.46 2.02; H3 -2.91 -1.34 3.06; I4 -3.66 1.79 2.58; Ni(s) -2.37 -0.62 -0.17; Si(s) -2.96 1.65 -0.04"}, "doubts": ["Some of these results are doubtful; see the notes after them."], "notes_on_the_results": {"doubts": ["In DFT 1 of its 5 starts didn't stay whole, and the lowest of those became SiI2* + H*, so this minimum may be a high and short-lived one, whose energy is no guide to how strongly the face binds it."]}, "run_times": ["a search for a fragment's poses with the learned potential PET-MAD (94 atoms): 445 s on 16 vCPUs (AMD EPYC).", "relaxations with a learned potential, and not DFT (94 atoms): 23 s on one shared H100.", "rev-vdW-DF2 relaxation of a slab, 6 runs (90 to 94 atoms): 40 to 112 s each on 16 vCPUs (AMD EPYC).", "rev-vdW-DF2 single point on a slab, with a search for lower electronic states, 4 runs (90 to 94 atoms): 27 to 298 s each on 16 vCPUs (AMD EPYC).", "r²SCAN+rVV10 single point on a slab, with a search for lower electronic states, 2 runs (90 to 94 atoms): 126 to 146 s each on 16 vCPUs (AMD EPYC).", "optB88-vdW single point on a slab, with a search for lower electronic states, 2 runs (90 to 94 atoms): 44 to 65 s each on 16 vCPUs (AMD EPYC).", "RPBE single point on a slab, with a search for lower electronic states, 2 runs (90 to 94 atoms): 29 to 46 s each on 16 vCPUs (AMD EPYC).", "rev-vdW-DF2 force constants of an adsorbate by finite differences in the DFT code (94 atoms): 511 s on 16 vCPUs (AMD EPYC)."]}